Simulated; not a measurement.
{"formula": "Cs2LiMnBr6", "space_group": "P-3m1", "property": "band gap", "method": {"name": "HSE06, without phonons or spin–orbit coupling", "program": "The DFT code, with its own PAW data", "known_error": "We have no test on such magnets, and in our tests on 44 magnetic insulators of 3d metals HSE06 missed the measured gap by 0.7 eV on average."}, "notes": ["HSE06 can hold up moments and open a false gap in a compound that is really a metal, as many with one d electron or a mixed valence are.", "The remaining notes are on the crystal's structure and ground state.", "r²SCAN+U+rVV10 can choose the wrong magnetic order, or give one to a crystal that really has none."], "caution": "The crystal's structure or ground state is in some doubt; see the notes after the results.", "values": {"band_gap_eV": 0.19, "gap_type": null, "least_direct_gap_eV": null, "sizes_of_the_largest_moments_within_atomic_spheres_μB": {"Mn": 4.18}}, "structure": {"cell": {"a": 7.432, "c": 6.393}, "sites": [["Cs", "2d", "1/3", "2/3", 0.251], ["Li", "1a", 0, 0, 0], ["Mn", "1b", 0, 0, 0.5], ["Br", "6i", 0.1633, 0.8367, 0.7365]], "relaxed_in": "r²SCAN+U+rVV10 (U = 1.7 eV on Mn)", "starting_structure": "a calculated one, made by putting other elements into a structure from the Materials Project or the Crystallography Open Database and relaxing it with the learned potential PET-OMat"}, "ground_state": {"method": "r²SCAN+U+rVV10", "program": "dft", "energy_above_hull_meV_per_atom": 8, "band_gap_eV": 0.0, "magnetic_order": "ferromagnetic", "kind_of_order_is_decided_in_this_method": false}, "notes_on_the_results": {"notes": ["By itself the majority spin has a gap of 0.19 eV, and the minority spin one of 4.28.", "The band edges were sought over the whole zone, but the least direct gap wasn't.", "HSE06's state is the lowest that the DFT code found in a search among other orbitals, spin states and valences, in the ground state's cell and magnetic order.", "It lies 3.2 meV per atom below the state that HSE06 reaches without a search, which has no gap.", "Its electrons have less symmetry than the structure, which wasn't relaxed in that state.", "A distortion would probably widen the gap.", "The DFT code warns that a still lower state of the electrons may exist.", "The search can miss a lower state, and doesn't try orders of the charges or orbitals that need a larger cell.", "The gap is from a k-mesh of 80 points, and is 1% narrower on one of 252.", "The remaining notes are on the crystal's structure and ground state.", "The magnetic order is undecided, since the lowest states are too close to rank with confidence.", "The Mn ions lie on a symmetry axis and, by a rough count from the net moment, may have their d level partly filled. Uniform strains that split it led to no clearly lower state, but no run started from a Jahn–Teller distortion that alternates from ion to ion. So r²SCAN+U+rVV10 could have missed a gap that needs such a distortion, or an order of the orbitals or charges.", "The crystal comes out as a metal with its U, which suits insulators: a U favours moments, and an order of charges or orbitals that would open a gap can be missed."]}, "run_times": {"this_property": ["HSE06 single point (10 atoms, 80 k-points, spin-polarised): 34 s on 16 vCPUs (Intel Xeon).", "HSE06 search for a lower state of the electrons (10 atoms, 80 k-points, spin-polarised): 6.0 min on 16 vCPUs (Intel Xeon).", "HSE06 single point with a search for the band edges (10 atoms, 80 k-points, spin-polarised): 43 s on 16 vCPUs (Intel Xeon).", "HSE06 single point with a search for the band edges, on a denser k-mesh (10 atoms, 252 k-points, spin-polarised): 2.2 min on 16 vCPUs (Intel Xeon).", "Together these used 2.5 vCPU-hours."]}}